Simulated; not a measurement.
{"formula": "BaGdCuSe2S", "space_group": "Cmcm", "property": "effective masses", "method": {"name": "r²SCAN+rVV10 without spin–orbit coupling or phonons, as the bare bands' conductivity masses, averaged over each edge's carriers at 300 K", "program": "The DFT code and BoltzTraP2 26.3.1", "known_error": "We have no test on magnets, whose masses depend strongly on the functional."}, "notes": ["A carrier's mass is the harmonic mean over directions.", "The distance to the next band is the least at one k-point, among the states within 0.1 eV of the edge.", "Spin–orbit coupling on its heavy atoms can change the masses markedly.", "The moments are held in their order, which a real crystal may have lost at 300 K. Another order, even of nearly the same energy, can halve or double a heavy mass.", "The remaining notes are on the crystal's structure and ground state.", "The gap in r²SCAN+rVV10 is typically 20 to 30% too narrow, by our tests.", "r²SCAN+rVV10 can choose the wrong magnetic order, or give one to a crystal that really has none."], "structure": {"cell": {"a": 4.114, "b": 13.791, "c": 10.41}, "sites": [["Ba", "4c", 0, 0.2643, 0.25], ["Gd", "4a", 0, 0, 0], ["Cu", "4c", 0, 0.53, 0.25], ["Se", "8f", 0, 0.3616, 0.5627], ["S", "4c", 0, 0.9385, 0.25]], "relaxed_in": "r²SCAN+rVV10", "starting_structure": "a calculated one from the Open Quantum Materials Database"}, "values": {"electron_mass_mₑ": 0.56, "electron_masses_by_direction_mₑ": {"along a": 0.36, "along b": 0.69, "along c": 0.88}, "electron_density_of_states_mass_mₑ": 0.59, "effective_density_of_conduction_states_at_300_K_per_cm3": 1.1e+19, "distance_to_the_next_conduction_band_of_its_spin_eV": 0.51, "hole_mass_mₑ": 0.89, "hole_masses_by_direction_mₑ": {"along a": 0.5, "along b": 1.3, "along c": 1.8}, "hole_density_of_states_mass_mₑ": 0.95, "effective_density_of_valence_states_at_300_K_per_cm3": 2.3e+19, "distance_to_the_next_valence_band_of_its_spin_eV": 0.05}, "ground_state": {"method": "r²SCAN+rVV10", "program": "dft", "energy_above_hull_meV_per_atom": 0, "magnetic_order": "antiferromagnetic"}, "notes_on_the_results": {"notes": ["The magnetic cell is twice as large as the crystal's primitive cell. That folds the bands, so the next band can be the same one, brought from another wavevector."]}, "run_times": {"this_property": ["r²SCAN+rVV10 single point with band energies, 6 runs (24 atoms, 72 k-points, spin-polarised): from 32 s (bands at 32 k-points) to 4.0 min (bands at 320 k-points) on 16 vCPUs, summing to 12 min.", "BoltzTraP2, band interpolation and Boltzmann transport (24 atoms, 12 bands, 535 irreducible k-points): 12 s on 4 vCPUs (AMD EPYC).", "Together these used 3.1 vCPU-hours."]}}